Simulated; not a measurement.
{"material": "amorphous Pr₀.₉Sc₀.₁O₁.₅ on GaN", "family": "amorphous insulators on GaN and silicon carbide", "design": {"channel": "GaN", "host": "Pr", "guest": "Sc", "share": 0.1, "nitrogen": 0}, "what": "one periodic stack of amorphous Pr₀.₉Sc₀.₁O₁.₅ and GaN(0001), with two interfaces", "formula": "Ga120Pr36Sc4H18N120O69", "method": "Quenched from the melt with the learned potential PET-MAD, and partly relaxed in r²SCAN (our DFT code) with the channel's inner planes held. The barriers use this stack's line-up, HSE06 edges for the channel, and dielectric-dependent PBE0 edges for the vibrating glass. The channel is two mirrored halves, whose backs are capped with hydrogen and face each other across a gap.", "check_against_measurements": {"summary": "Barriers for holes were compared with 18 photoemission values from three groups, mostly of simple oxides on GaN. A change of insulator within one group's values was 0.63 eV off, against 1.03 eV for predicting no change, but among the metal oxides alone it was hardly better than predicting no change. Barriers for electrons failed the same check (1.6 eV off, no better than no change), and oxynitrides, the interface's own dipole and the other properties are unchecked.", "properties": {"barrier for holes": {"bar": "missed, with an error in a change of 0.63 eV, where 0.5 was allowed and predicting no change gives 1.03", "least_change_taken_as_resolved": "0.65 eV"}}, "failed": {"barrier for electrons": "an error in a change of 1.63 eV, against a bar of 0.50 and 1.60 for predicting no change"}}, "known_limit": "Against 12 measured cases on GaN and SiC, ten of this method's conduction edges were within about 0.8 eV, as often high as low. MgO's was about 3 eV too low, and that of an oxide of Al and Ti 1.5 eV too high. So a change in the barrier for electrons between insulators was no better than predicting none. Where our DFT code holds a lanthanide's 4f shell in the core, it uses pslibrary's PAW files with an added f projector. That projector was set by agreement with VASP, so a repeat in VASP isn't wholly independent.", "caveats": ["The learned potential treated Pr as La. DFT has Pr with its 4f shell in the core, so the edges leave out any 4f levels.", "By our own rule, a cell is partly crystallised if its cations' strongest Bragg peak is over half a perfect crystal's. Glassy ones have 0.15 to 0.4 of it, and some lie between.", "The hybrid's gaps of these glasses can miss those of real films by about 2 eV either way. Silica's is 9.9 eV against a measured 8.9 (Afanas'ev and Stesmans, 2000), and MgO's barriers on GaN are 2.3 eV for holes and 0.1 for electrons, against a measured 1.2 and 2.8 (Supardan and colleagues, 2019)."], "quench_ps": 13.8, "partly_crystallised": false, "strongest_bragg_peak_of_the_cations": 0.491, "barriers_ev": {"electrons": 1.669, "holes": 0.133}, "r2scan_gap_at_one_k_point_ev": 1.837, "largest_force_left_ev_angstrom": 0.248, "structure_from_learned_potential": {"lattice_angstrom": [[9.567, 5.524, 0.0], [-9.567, 5.524, 0.0], [0.0, 0.0, 47.999]], "sites_fractional": [["Ga", 0.0002, 0.5079, 0.5849], ["Ga", 0.1677, 0.8345, 0.585], ["Ga", 0.008, 0.0024, 0.5839], ["Ga", 0.1648, 0.3308, 0.5771], ["Ga", 0.329, 0.6586, 0.5872], ["Ga", 0.3448, 0.1699, 0.5835], ["Ga", 0.4976, 0.4985, 0.5855], ["Ga", 0.6634, 0.8306, 0.5759], ["Ga", 0.4964, 0.9956, 0.5885], ["Ga", 0.6746, 0.329, 0.5825], ["Ga", 0.8284, 0.6635, 0.5849], ["Ga", 0.8239, 0.1566, 0.5876], ["N", 0.1702, 0.6685, 0.5716], ["N", 0.3344, 0.9975, 0.5714], ["N", 0.1735, 0.1682, 0.5702], ["N", 0.3323, 0.4979, 0.5707], ["N", 0.4941, 0.8275, 0.5721], ["N", 0.5088, 0.3386, 0.5707], ["N", 0.663, 0.6632, 0.5705], ["N", 0.8354, 0.998, 0.5715], ["N", 0.6625, 0.1548, 0.5711], ["N", 0.8347, 0.5024, 0.57], ["N", 0.9986, 0.8313, 0.5715], ["N", 0.9944, 0.3304, 0.5737], ["Ga", 0.1674, 0.6674, 0.5309], ["Ga", 0.3338, 0.9991, 0.5308], ["Ga", 0.1682, 0.1655, 0.5292], ["Ga", 0.3355, 0.5022, 0.5297], ["Ga", 0.4963, 0.8332, 0.5303], ["Ga", 0.5014, 0.3342, 0.5303], ["Ga", 0.6666, 0.664, 0.5294], ["Ga", 0.8356, 0.0021, 0.5298], ["Ga", 0.6652, 0.164, 0.5307], ["Ga", 0.8334, 0.5005, 0.53], ["Ga", 0.0001, 0.8323, 0.5307], ["Ga", 0.9969, 0.3332, 0.5305], ["N", 0.0, 0.5, 0.5171], ["N", 0.1667, 0.8333, 0.5171], ["N", 0.0, 0.0, 0.5171], ["N", 0.1667, 0.3333, 0.5171], ["N", 0.3333, 0.6667, 0.5171], ["N", 0.3333, 0.1667, 0.5171], ["N", 0.5, 0.5, 0.5171], ["N", 0.6667, 0.8333, 0.5171], ["N", 0.5, 0.0, 0.5171], ["N", 0.6667, 0.3333, 0.5171], ["N", 0.8333, 0.6667, 0.5171], ["N", 0.8333, 0.1667, 0.5171], ["Ga", 0.0, 0.5, 0.4763], ["Ga", 0.1667, 0.8333, 0.4763], ["Ga", 0.0, 0.0, 0.4763], ["Ga", 0.1667, 0.3333, 0.4763], ["Ga", 0.3333, 0.6667, 0.4763], ["Ga", 0.3333, 0.1667, 0.4763], ["Ga", 0.5, 0.5, 0.4763], ["Ga", 0.6667, 0.8333, 0.4763], ["Ga", 0.5, 0.0, 0.4763], ["Ga", 0.6667, 0.3333, 0.4763], ["Ga", 0.8333, 0.6667, 0.4763], ["Ga", 0.8333, 0.1667, 0.4763], ["N", 0.1667, 0.6667, 0.463], ["N", 0.3333, 1.0, 0.463], ["N", 0.1667, 0.1667, 0.463], ["N", 0.3333, 0.5, 0.463], ["N", 0.5, 0.8333, 0.463], ["N", 0.5, 0.3333, 0.463], ["N", 0.6667, 0.6667, 0.463], ["N", 0.8333, 1.0, 0.463], ["N", 0.6667, 0.1667, 0.463], ["N", 0.8333, 0.5, 0.463], ["N", 0.0, 0.8333, 0.463], ["N", 1.0, 0.3333, 0.463], ["Ga", 0.1667, 0.6667, 0.4222], ["Ga", 0.3333, 1.0, 0.4222], ["Ga", 0.1667, 0.1667, 0.4222], ["Ga", 0.3333, 0.5, 0.4222], ["Ga", 0.5, 0.8333, 0.4222], ["Ga", 0.5, 0.3333, 0.4222], ["Ga", 0.6667, 0.6667, 0.4222], ["Ga", 0.8333, 1.0, 0.4222], ["Ga", 0.6667, 0.1667, 0.4222], ["Ga", 0.8333, 0.5, 0.4222], ["Ga", 0.0, 0.8333, 0.4222], ["Ga", 1.0, 0.3333, 0.4222], ["N", 0.0, 0.5, 0.4089], ["N", 0.1667, 0.8333, 0.4089], ["N", 0.0, 0.0, 0.4089], ["N", 0.1667, 0.3333, 0.4089], ["N", 0.3333, 0.6667, 0.4089], ["N", 0.3333, 0.1667, 0.4089], ["N", 0.5, 0.5, 0.4089], ["N", 0.6667, 0.8333, 0.4089], ["N", 0.5, 0.0, 0.4089], ["N", 0.6667, 0.3333, 0.4089], ["N", 0.8333, 0.6667, 0.4089], ["N", 0.8333, 0.1667, 0.4089], ["Ga", 0.0, 0.5, 0.3681], ["Ga", 0.1667, 0.8333, 0.3681], ["Ga", 0.0, 0.0, 0.3681], ["Ga", 0.1667, 0.3333, 0.3681], ["Ga", 0.3333, 0.6667, 0.3681], ["Ga", 0.3333, 0.1667, 0.3681], ["Ga", 0.5, 0.5, 0.3681], ["Ga", 0.6667, 0.8333, 0.3681], ["Ga", 0.5, 0.0, 0.3681], ["Ga", 0.6667, 0.3333, 0.3681], ["Ga", 0.8333, 0.6667, 0.3681], ["Ga", 0.8333, 0.1667, 0.3681], ["N", 0.1667, 0.6667, 0.3548], ["N", 0.3333, 1.0, 0.3548], ["N", 0.1667, 0.1667, 0.3548], ["N", 0.3333, 0.5, 0.3548], ["N", 0.5, 0.8333, 0.3548], ["N", 0.5, 0.3333, 0.3548], ["N", 0.6667, 0.6667, 0.3548], ["N", 0.8333, 1.0, 0.3548], ["N", 0.6667, 0.1667, 0.3548], ["N", 0.8333, 0.5, 0.3548], ["N", 0.0, 0.8333, 0.3548], ["N", 1.0, 0.3333, 0.3548], ["H", 0.3333, 1.0, 0.3335], ["H", 0.1667, 0.1667, 0.3335], ["H", 0.3333, 0.5, 0.3335], ["H", 0.5, 0.8333, 0.3335], ["H", 0.6667, 0.6667, 0.3335], ["H", 0.6667, 0.1667, 0.3335], ["H", 0.8333, 0.5, 0.3335], ["H", 0.0, 0.8333, 0.3335], ["H", 1.0, 0.3333, 0.3335], ["Ga", 0.0087, 0.5075, 0.9999], ["Ga", 0.1691, 0.8329, 0.9973], ["Ga", 0.002, 0.0015, 0.011], ["Ga", 0.1631, 0.3363, 0.9977], ["Ga", 0.3429, 0.666, 0.9997], ["Ga", 0.3263, 0.1653, 0.9976], ["Ga", 0.4948, 0.4899, 0.9979], ["Ga", 0.6702, 0.8351, 1.0], ["Ga", 0.4927, 0.9986, 0.9996], ["Ga", 0.6702, 0.3283, 0.9985], ["Ga", 0.8297, 0.6629, 0.0073], ["Ga", 0.8336, 0.1652, 0.0009], ["N", 0.1763, 0.6726, 0.0132], ["N", 0.3271, 0.0009, 0.0129], ["N", 0.1663, 0.1717, 0.014], ["N", 0.3338, 0.495, 0.0129], ["N", 0.505, 0.8368, 0.0132], ["N", 0.5003, 0.3272, 0.0118], ["N", 0.6614, 0.6617, 0.0127], ["N", 0.8335, 0.9991, 0.0154], ["N", 0.6647, 0.1621, 0.0132], ["N", 0.8353, 0.499, 0.0133], ["N", 0.9997, 0.8304, 0.0132], ["N", 0.998, 0.3353, 0.0133], ["Ga", 0.1688, 0.6678, 0.0537], ["Ga", 0.3328, 0.0006, 0.0535], ["Ga", 0.171, 0.1717, 0.0551], ["Ga", 0.3333, 0.4994, 0.0536], ["Ga", 0.4998, 0.834, 0.0539], ["Ga", 0.5002, 0.3324, 0.0531], ["Ga", 0.6633, 0.6656, 0.0546], ["Ga", 0.8304, 0.0002, 0.0559], ["Ga", 0.6657, 0.1658, 0.0539], ["Ga", 0.8335, 0.4969, 0.0548], ["Ga", 0.002, 0.8317, 0.0559], ["Ga", 0.0005, 0.3337, 0.0538], ["N", 0.0, 0.5, 0.0674], ["N", 0.1667, 0.8333, 0.0674], ["N", 0.0, 0.0, 0.0674], ["N", 0.1667, 0.3333, 0.0674], ["N", 0.3333, 0.6667, 0.0674], ["N", 0.3333, 0.1667, 0.0674], ["N", 0.5, 0.5, 0.0674], ["N", 0.6667, 0.8333, 0.0674], ["N", 0.5, 0.0, 0.0674], ["N", 0.6667, 0.3333, 0.0674], ["N", 0.8333, 0.6667, 0.0674], ["N", 0.8333, 0.1667, 0.0674], ["Ga", 0.0, 0.5, 0.1082], ["Ga", 0.1667, 0.8333, 0.1082], ["Ga", 0.0, 0.0, 0.1082], ["Ga", 0.1667, 0.3333, 0.1082], ["Ga", 0.3333, 0.6667, 0.1082], ["Ga", 0.3333, 0.1667, 0.1082], ["Ga", 0.5, 0.5, 0.1082], ["Ga", 0.6667, 0.8333, 0.1082], ["Ga", 0.5, 0.0, 0.1082], ["Ga", 0.6667, 0.3333, 0.1082], ["Ga", 0.8333, 0.6667, 0.1082], ["Ga", 0.8333, 0.1667, 0.1082], ["N", 0.1667, 0.6667, 0.1216], ["N", 0.3333, 1.0, 0.1216], ["N", 0.1667, 0.1667, 0.1216], ["N", 0.3333, 0.5, 0.1216], ["N", 0.5, 0.8333, 0.1216], ["N", 0.5, 0.3333, 0.1216], ["N", 0.6667, 0.6667, 0.1216], ["N", 0.8333, 1.0, 0.1216], ["N", 0.6667, 0.1667, 0.1216], ["N", 0.8333, 0.5, 0.1216], ["N", 0.0, 0.8333, 0.1216], ["N", 1.0, 0.3333, 0.1216], ["Ga", 0.1667, 0.6667, 0.1623], ["Ga", 0.3333, 1.0, 0.1623], ["Ga", 0.1667, 0.1667, 0.1623], ["Ga", 0.3333, 0.5, 0.1623], ["Ga", 0.5, 0.8333, 0.1623], ["Ga", 0.5, 0.3333, 0.1623], ["Ga", 0.6667, 0.6667, 0.1623], ["Ga", 0.8333, 1.0, 0.1623], ["Ga", 0.6667, 0.1667, 0.1623], ["Ga", 0.8333, 0.5, 0.1623], ["Ga", 0.0, 0.8333, 0.1623], ["Ga", 1.0, 0.3333, 0.1623], ["N", 0.0, 0.5, 0.1757], ["N", 0.1667, 0.8333, 0.1757], ["N", 0.0, 0.0, 0.1757], ["N", 0.1667, 0.3333, 0.1757], ["N", 0.3333, 0.6667, 0.1757], ["N", 0.3333, 0.1667, 0.1757], ["N", 0.5, 0.5, 0.1757], ["N", 0.6667, 0.8333, 0.1757], ["N", 0.5, 0.0, 0.1757], ["N", 0.6667, 0.3333, 0.1757], ["N", 0.8333, 0.6667, 0.1757], ["N", 0.8333, 0.1667, 0.1757], ["Ga", 0.0, 0.5, 0.2164], ["Ga", 0.1667, 0.8333, 0.2164], ["Ga", 0.0, 0.0, 0.2164], ["Ga", 0.1667, 0.3333, 0.2164], ["Ga", 0.3333, 0.6667, 0.2164], ["Ga", 0.3333, 0.1667, 0.2164], ["Ga", 0.5, 0.5, 0.2164], ["Ga", 0.6667, 0.8333, 0.2164], ["Ga", 0.5, 0.0, 0.2164], ["Ga", 0.6667, 0.3333, 0.2164], ["Ga", 0.8333, 0.6667, 0.2164], ["Ga", 0.8333, 0.1667, 0.2164], ["N", 0.1667, 0.6667, 0.2298], ["N", 0.3333, 1.0, 0.2298], ["N", 0.1667, 0.1667, 0.2298], ["N", 0.3333, 0.5, 0.2298], ["N", 0.5, 0.8333, 0.2298], ["N", 0.5, 0.3333, 0.2298], ["N", 0.6667, 0.6667, 0.2298], ["N", 0.8333, 1.0, 0.2298], ["N", 0.6667, 0.1667, 0.2298], ["N", 0.8333, 0.5, 0.2298], ["N", 0.0, 0.8333, 0.2298], ["N", 1.0, 0.3333, 0.2298], ["H", 0.3333, 1.0, 0.251], ["H", 0.1667, 0.1667, 0.251], ["H", 0.3333, 0.5, 0.251], ["H", 0.5, 0.8333, 0.251], ["H", 0.6667, 0.6667, 0.251], ["H", 0.6667, 0.1667, 0.251], ["H", 0.8333, 0.5, 0.251], ["H", 0.0, 0.8333, 0.251], ["H", 1.0, 0.3333, 0.251], ["O", 0.8388, 0.1399, 0.9632], ["Pr", 0.3016, 0.7774, 0.6548], ["O", 0.4671, 0.2656, 0.9103], ["O", 0.5134, 0.376, 0.7434], ["O", 0.15, 0.5803, 0.8156], ["O", 0.699, 0.6919, 0.8586], ["O", 0.3834, 0.6674, 0.9623], ["Pr", 0.9086, 0.1414, 0.8714], ["Pr", 0.1568, 0.7693, 0.7945], ["O", 0.9684, 0.8437, 0.6678], ["Pr", 0.4113, 0.9419, 0.7431], ["Pr", 0.4407, 0.2453, 0.7885], ["Pr", 0.8572, 0.8137, 0.8194], ["O", 0.7148, 0.8507, 0.963], ["O", 0.978, 0.3292, 0.8414], ["O", 0.1084, 0.5129, 0.9044], ["O", 0.1695, 0.7563, 0.7431], ["O", 0.1587, 0.842, 0.6242], ["O", 0.7153, 0.2891, 0.68], ["O", 0.2946, 0.0592, 0.7547], ["O", 0.8677, 0.065, 0.684], ["Pr", 0.7203, 0.5863, 0.7601], ["O", 0.4168, 0.6174, 0.8421], ["Pr", 0.8906, 0.7564, 0.8889], ["O", 0.4096, 0.5168, 0.8973], ["O", 0.9029, 0.651, 0.7932], ["O", 0.3102, 0.6224, 0.6247], ["Pr", 0.3059, 0.0233, 0.9289], ["Pr", 0.8206, 0.916, 0.6458], ["O", 0.579, 0.1524, 0.7673], ["Pr", 0.9087, 0.3428, 0.6495], ["O", 0.3365, 0.9994, 0.8805], ["Sc", 0.9797, 0.6964, 0.6429], ["O", 0.2765, 0.1613, 0.9606], ["O", 0.6264, 0.0251, 0.7194], ["O", 0.1177, 0.075, 0.7116], ["O", 0.851, 0.3319, 0.7852], ["Pr", 0.192, 0.058, 0.8559], ["Pr", 0.7657, 0.293, 0.736], ["Pr", 0.0636, 0.3487, 0.7905], ["Pr", 0.2651, 0.3194, 0.9226], ["O", 0.3208, 0.6528, 0.6915], ["O", 0.3664, 0.0001, 0.6848], ["O", 0.9198, 0.0948, 0.789], ["O", 0.5465, 0.6577, 0.7469], ["O", 0.0366, 0.5387, 0.9627], ["O", 0.5486, 0.4952, 0.8005], ["Sc", 0.3683, 0.453, 0.7473], ["Pr", 0.0723, 0.0452, 0.7648], ["O", 0.4153, 0.214, 0.8365], ["O", 0.4677, 0.8151, 0.9076], ["Pr", 0.6961, 0.066, 0.7995], ["O", 0.4634, 0.9934, 0.9616], ["O", 0.6117, 0.8325, 0.6717], ["O", 0.2474, 0.5328, 0.761], ["Pr", 0.6364, 0.004, 0.9348], ["Sc", 0.6105, 0.4018, 0.9365], ["Pr", 0.2071, 0.0571, 0.6508], ["Pr", 0.9322, 0.3459, 0.9353], ["O", 0.3815, 0.1813, 0.6204], ["O", 0.4893, 0.4991, 0.6234], ["O", 0.2736, 0.3747, 0.7127], ["O", 0.5016, 0.4704, 0.9594], ["Pr", 0.4447, 0.6688, 0.7952], ["O", 0.3759, 0.2893, 0.6696], ["O", 0.9798, 0.2967, 0.7308], ["Pr", 0.1989, 0.4891, 0.863], ["O", 0.7045, 0.3307, 0.9608], ["O", 0.1966, 0.2725, 0.8676], ["O", 0.0344, 0.0367, 0.6211], ["O", 0.1019, 0.3514, 0.6702], ["O", 0.0588, 0.6491, 0.6772], ["Pr", 0.2329, 0.6919, 0.9352], ["O", 0.8146, 0.1247, 0.6256], ["O", 0.863, 0.5388, 0.7295], ["O", 0.9782, 0.7133, 0.8497], ["Pr", 0.0136, 0.7816, 0.7123], ["O", 0.0102, 0.1951, 0.9146], ["Pr", 0.5127, 0.4595, 0.8538], ["O", 0.0862, 0.9731, 0.9097], ["Pr", 0.8872, 0.4874, 0.8293], ["O", 0.4823, 0.9605, 0.6259], ["O", 0.7263, 0.5861, 0.9193], ["O", 0.7126, 0.3186, 0.6193], ["Pr", 0.9522, 0.0114, 0.9421], ["O", 0.7692, 0.8992, 0.9067], ["Pr", 0.5855, 0.8195, 0.8645], ["Pr", 0.5642, 0.1736, 0.8712], ["O", 0.7396, 0.1856, 0.9033], ["O", 0.6585, 0.8422, 0.8111], ["Pr", 0.3613, 0.2, 0.7131], ["O", 0.8644, 0.8233, 0.7409], ["O", 0.6919, 0.4033, 0.8553], ["O", 0.1133, 0.9556, 0.8063], ["O", 0.2456, 0.2821, 0.7741], ["Pr", 0.3406, 0.4876, 0.6637], ["Pr", 0.1363, 0.5473, 0.7202], ["Pr", 0.6048, 0.054, 0.6693], ["O", 0.9418, 0.9644, 0.8554], ["Pr", 0.5807, 0.3767, 0.644], ["O", 0.9992, 0.5394, 0.6223], ["Pr", 0.566, 0.6734, 0.9306], ["Pr", 0.6889, 0.8571, 0.7169], ["O", 0.418, 0.8629, 0.7871], ["Sc", 0.0479, 0.2115, 0.7019], ["O", 0.1559, 0.8358, 0.9595], ["O", 0.8062, 0.664, 0.6231], ["O", 0.1441, 0.3357, 0.9602], ["O", 0.6676, 0.0534, 0.8473]]}, "structure_after_r2scan": {"lattice_angstrom": [[9.567, 5.524, 0.0], [-9.567, 5.524, 0.0], [0.0, 0.0, 47.999]], "sites_fractional": [["Ga", 0.9992, 0.5106, 0.5862], ["Ga", 0.1668, 0.8361, 0.5856], ["Ga", 0.0081, 0.0049, 0.5847], ["Ga", 0.1649, 0.3319, 0.5782], ["Ga", 0.3294, 0.6606, 0.5879], ["Ga", 0.3433, 0.1693, 0.5841], ["Ga", 0.498, 0.4986, 0.5872], ["Ga", 0.6638, 0.8313, 0.5769], ["Ga", 0.4965, 0.9974, 0.59], ["Ga", 0.6737, 0.333, 0.5832], ["Ga", 0.8295, 0.6694, 0.585], ["Ga", 0.8241, 0.1586, 0.5865], ["N", 0.1699, 0.6699, 0.5721], ["N", 0.3347, 0.9977, 0.5717], ["N", 0.1739, 0.1698, 0.5702], ["N", 0.3331, 0.4993, 0.5714], ["N", 0.4951, 0.83, 0.5727], ["N", 0.5065, 0.3387, 0.5711], ["N", 0.661, 0.663, 0.5706], ["N", 0.8355, 0.9985, 0.5712], ["N", 0.661, 0.1579, 0.5714], ["N", 0.835, 0.5063, 0.5704], ["N", 0.0004, 0.8353, 0.5713], ["N", 0.9953, 0.3335, 0.5735], ["Ga", 0.1672, 0.6676, 0.5315], ["Ga", 0.3339, 0.999, 0.5313], ["Ga", 0.1683, 0.1659, 0.5296], ["Ga", 0.3356, 0.5021, 0.5305], ["Ga", 0.4964, 0.8337, 0.531], ["Ga", 0.5012, 0.3344, 0.5309], ["Ga", 0.6662, 0.6639, 0.5299], ["Ga", 0.8354, 0.0016, 0.53], ["Ga", 0.6644, 0.1643, 0.5312], ["Ga", 0.8336, 0.501, 0.5305], ["Ga", 0.0005, 0.833, 0.5309], ["Ga", 0.9973, 0.3339, 0.5309], ["N", 0.0, 0.5, 0.5171], ["N", 0.1667, 0.8333, 0.5171], ["N", 0.0, 0.0, 0.5171], ["N", 0.1667, 0.3333, 0.5171], ["N", 0.3333, 0.6667, 0.5171], ["N", 0.3333, 0.1667, 0.5171], ["N", 0.5, 0.5, 0.5171], ["N", 0.6667, 0.8333, 0.5171], ["N", 0.5, 0.0, 0.5171], ["N", 0.6667, 0.3333, 0.5171], ["N", 0.8333, 0.6667, 0.5171], ["N", 0.8333, 0.1667, 0.5171], ["Ga", 0.0, 0.5, 0.4763], ["Ga", 0.1667, 0.8333, 0.4763], ["Ga", 0.0, 0.0, 0.4763], ["Ga", 0.1667, 0.3333, 0.4763], ["Ga", 0.3333, 0.6667, 0.4763], ["Ga", 0.3333, 0.1667, 0.4763], ["Ga", 0.5, 0.5, 0.4763], ["Ga", 0.6667, 0.8333, 0.4763], ["Ga", 0.5, 0.0, 0.4763], ["Ga", 0.6667, 0.3333, 0.4763], ["Ga", 0.8333, 0.6667, 0.4763], ["Ga", 0.8333, 0.1667, 0.4763], ["N", 0.1667, 0.6667, 0.463], ["N", 0.3333, 1.0, 0.463], ["N", 0.1667, 0.1667, 0.463], ["N", 0.3333, 0.5, 0.463], ["N", 0.5, 0.8333, 0.463], ["N", 0.5, 0.3333, 0.463], ["N", 0.6667, 0.6667, 0.463], ["N", 0.8333, 1.0, 0.463], ["N", 0.6667, 0.1667, 0.463], ["N", 0.8333, 0.5, 0.463], ["N", 0.0, 0.8333, 0.463], ["N", 1.0, 0.3333, 0.463], ["Ga", 0.1667, 0.6667, 0.4222], ["Ga", 0.3333, 1.0, 0.4222], ["Ga", 0.1667, 0.1667, 0.4222], ["Ga", 0.3333, 0.5, 0.4222], ["Ga", 0.5, 0.8333, 0.4222], ["Ga", 0.5, 0.3333, 0.4222], ["Ga", 0.6667, 0.6667, 0.4222], ["Ga", 0.8333, 1.0, 0.4222], ["Ga", 0.6667, 0.1667, 0.4222], ["Ga", 0.8333, 0.5, 0.4222], ["Ga", 0.0, 0.8333, 0.4222], ["Ga", 1.0, 0.3333, 0.4222], ["N", 0.0, 0.5, 0.4089], ["N", 0.1667, 0.8333, 0.4089], ["N", 0.0, 0.0, 0.4089], ["N", 0.1667, 0.3333, 0.4089], ["N", 0.3333, 0.6667, 0.4089], ["N", 0.3333, 0.1667, 0.4089], ["N", 0.5, 0.5, 0.4089], ["N", 0.6667, 0.8333, 0.4089], ["N", 0.5, 0.0, 0.4089], ["N", 0.6667, 0.3333, 0.4089], ["N", 0.8333, 0.6667, 0.4089], ["N", 0.8333, 0.1667, 0.4089], ["Ga", 0.0, 0.5, 0.3681], ["Ga", 0.1667, 0.8333, 0.3681], ["Ga", 0.0, 0.0, 0.3681], ["Ga", 0.1667, 0.3333, 0.3681], ["Ga", 0.3333, 0.6667, 0.3681], ["Ga", 0.3333, 0.1667, 0.3681], ["Ga", 0.5, 0.5, 0.3681], ["Ga", 0.6667, 0.8333, 0.3681], ["Ga", 0.5, 0.0, 0.3681], ["Ga", 0.6667, 0.3333, 0.3681], ["Ga", 0.8333, 0.6667, 0.3681], ["Ga", 0.8333, 0.1667, 0.3681], ["N", 0.1667, 0.6667, 0.3548], ["N", 0.3333, 1.0, 0.3548], ["N", 0.1667, 0.1667, 0.3548], ["N", 0.3333, 0.5, 0.3548], ["N", 0.5, 0.8333, 0.3548], ["N", 0.5, 0.3333, 0.3548], ["N", 0.6667, 0.6667, 0.3548], ["N", 0.8333, 1.0, 0.3548], ["N", 0.6667, 0.1667, 0.3548], ["N", 0.8333, 0.5, 0.3548], ["N", 0.0, 0.8333, 0.3548], ["N", 1.0, 0.3333, 0.3548], ["H", 0.3333, 1.0, 0.3335], ["H", 0.1667, 0.1667, 0.3335], ["H", 0.3333, 0.5, 0.3335], ["H", 0.5, 0.8333, 0.3335], ["H", 0.6667, 0.6667, 0.3335], ["H", 0.6667, 0.1667, 0.3335], ["H", 0.8333, 0.5, 0.3335], ["H", 0.0, 0.8333, 0.3335], ["H", 1.0, 0.3333, 0.3335], ["Ga", 0.0091, 0.5076, 0.9998], ["Ga", 0.1706, 0.8333, 0.9967], ["Ga", 0.0028, 0.0027, 0.0098], ["Ga", 0.1602, 0.3328, 0.9965], ["Ga", 0.3412, 0.6657, 0.9994], ["Ga", 0.3276, 0.1669, 0.9973], ["Ga", 0.4938, 0.4918, 0.9973], ["Ga", 0.6694, 0.8382, 0.9991], ["Ga", 0.4923, 0.0007, 0.9988], ["Ga", 0.6702, 0.3318, 0.9977], ["Ga", 0.8295, 0.6637, 0.0063], ["Ga", 0.8322, 0.1683, 0.0001], ["N", 0.1763, 0.6733, 0.0133], ["N", 0.3271, 0.0018, 0.0129], ["N", 0.1669, 0.1716, 0.0142], ["N", 0.3311, 0.4935, 0.0125], ["N", 0.504, 0.8382, 0.0129], ["N", 0.5009, 0.3301, 0.0117], ["N", 0.6617, 0.6644, 0.0123], ["N", 0.8347, 0.0019, 0.0146], ["N", 0.6637, 0.1651, 0.0129], ["N", 0.8359, 0.5006, 0.0133], ["N", 0.0002, 0.8313, 0.0129], ["N", 0.9981, 0.3353, 0.0133], ["Ga", 0.1688, 0.668, 0.0534], ["Ga", 0.3327, 0.0007, 0.0531], ["Ga", 0.1707, 0.1716, 0.0547], ["Ga", 0.3327, 0.4989, 0.053], ["Ga", 0.4996, 0.8343, 0.0534], ["Ga", 0.5002, 0.3325, 0.0526], ["Ga", 0.6632, 0.6658, 0.054], ["Ga", 0.8308, 0.0005, 0.0552], ["Ga", 0.6655, 0.1661, 0.0534], ["Ga", 0.8335, 0.4972, 0.0543], ["Ga", 0.0021, 0.8319, 0.0553], ["Ga", 0.0007, 0.3337, 0.0534], ["N", 0.0, 0.5, 0.0674], ["N", 0.1667, 0.8333, 0.0674], ["N", 0.0, 0.0, 0.0674], ["N", 0.1667, 0.3333, 0.0674], ["N", 0.3333, 0.6667, 0.0674], ["N", 0.3333, 0.1667, 0.0674], ["N", 0.5, 0.5, 0.0674], ["N", 0.6667, 0.8333, 0.0674], ["N", 0.5, 0.0, 0.0674], ["N", 0.6667, 0.3333, 0.0674], ["N", 0.8333, 0.6667, 0.0674], ["N", 0.8333, 0.1667, 0.0674], ["Ga", 0.0, 0.5, 0.1082], ["Ga", 0.1667, 0.8333, 0.1082], ["Ga", 0.0, 0.0, 0.1082], ["Ga", 0.1667, 0.3333, 0.1082], ["Ga", 0.3333, 0.6667, 0.1082], ["Ga", 0.3333, 0.1667, 0.1082], ["Ga", 0.5, 0.5, 0.1082], ["Ga", 0.6667, 0.8333, 0.1082], ["Ga", 0.5, 0.0, 0.1082], ["Ga", 0.6667, 0.3333, 0.1082], ["Ga", 0.8333, 0.6667, 0.1082], ["Ga", 0.8333, 0.1667, 0.1082], ["N", 0.1667, 0.6667, 0.1216], ["N", 0.3333, 1.0, 0.1216], ["N", 0.1667, 0.1667, 0.1216], ["N", 0.3333, 0.5, 0.1216], ["N", 0.5, 0.8333, 0.1216], ["N", 0.5, 0.3333, 0.1216], ["N", 0.6667, 0.6667, 0.1216], ["N", 0.8333, 1.0, 0.1216], ["N", 0.6667, 0.1667, 0.1216], ["N", 0.8333, 0.5, 0.1216], ["N", 0.0, 0.8333, 0.1216], ["N", 1.0, 0.3333, 0.1216], ["Ga", 0.1667, 0.6667, 0.1623], ["Ga", 0.3333, 1.0, 0.1623], ["Ga", 0.1667, 0.1667, 0.1623], ["Ga", 0.3333, 0.5, 0.1623], ["Ga", 0.5, 0.8333, 0.1623], ["Ga", 0.5, 0.3333, 0.1623], ["Ga", 0.6667, 0.6667, 0.1623], ["Ga", 0.8333, 1.0, 0.1623], ["Ga", 0.6667, 0.1667, 0.1623], ["Ga", 0.8333, 0.5, 0.1623], ["Ga", 0.0, 0.8333, 0.1623], ["Ga", 1.0, 0.3333, 0.1623], ["N", 0.0, 0.5, 0.1757], ["N", 0.1667, 0.8333, 0.1757], ["N", 0.0, 0.0, 0.1757], ["N", 0.1667, 0.3333, 0.1757], ["N", 0.3333, 0.6667, 0.1757], ["N", 0.3333, 0.1667, 0.1757], ["N", 0.5, 0.5, 0.1757], ["N", 0.6667, 0.8333, 0.1757], ["N", 0.5, 0.0, 0.1757], ["N", 0.6667, 0.3333, 0.1757], ["N", 0.8333, 0.6667, 0.1757], ["N", 0.8333, 0.1667, 0.1757], ["Ga", 0.0, 0.5, 0.2164], ["Ga", 0.1667, 0.8333, 0.2164], ["Ga", 0.0, 0.0, 0.2164], ["Ga", 0.1667, 0.3333, 0.2164], ["Ga", 0.3333, 0.6667, 0.2164], ["Ga", 0.3333, 0.1667, 0.2164], ["Ga", 0.5, 0.5, 0.2164], ["Ga", 0.6667, 0.8333, 0.2164], ["Ga", 0.5, 0.0, 0.2164], ["Ga", 0.6667, 0.3333, 0.2164], ["Ga", 0.8333, 0.6667, 0.2164], ["Ga", 0.8333, 0.1667, 0.2164], ["N", 0.1667, 0.6667, 0.2298], ["N", 0.3333, 1.0, 0.2298], ["N", 0.1667, 0.1667, 0.2298], ["N", 0.3333, 0.5, 0.2298], ["N", 0.5, 0.8333, 0.2298], ["N", 0.5, 0.3333, 0.2298], ["N", 0.6667, 0.6667, 0.2298], ["N", 0.8333, 1.0, 0.2298], ["N", 0.6667, 0.1667, 0.2298], ["N", 0.8333, 0.5, 0.2298], ["N", 0.0, 0.8333, 0.2298], ["N", 1.0, 0.3333, 0.2298], ["H", 0.3333, 1.0, 0.251], ["H", 0.1667, 0.1667, 0.251], ["H", 0.3333, 0.5, 0.251], ["H", 0.5, 0.8333, 0.251], ["H", 0.6667, 0.6667, 0.251], ["H", 0.6667, 0.1667, 0.251], ["H", 0.8333, 0.5, 0.251], ["H", 0.0, 0.8333, 0.251], ["H", 1.0, 0.3333, 0.251], ["O", 0.8256, 0.1493, 0.9624], ["Pr", 0.2892, 0.7786, 0.6549], ["O", 0.4553, 0.2695, 0.91], ["O", 0.4845, 0.3723, 0.7445], ["O", 0.1377, 0.5935, 0.8149], ["O", 0.6845, 0.701, 0.8571], ["O", 0.3785, 0.663, 0.9624], ["Pr", 0.8862, 0.1516, 0.8691], ["Pr", 0.1333, 0.779, 0.7929], ["O", 0.9684, 0.8531, 0.6688], ["Pr", 0.3852, 0.9445, 0.7413], ["Pr", 0.3945, 0.2274, 0.788], ["Pr", 0.8413, 0.8316, 0.819], ["O", 0.7102, 0.8609, 0.9622], ["O", 0.965, 0.3406, 0.8393], ["O", 0.0923, 0.524, 0.9031], ["O", 0.1424, 0.7486, 0.7424], ["O", 0.1513, 0.8426, 0.6246], ["O", 0.6951, 0.2863, 0.6796], ["O", 0.2542, 0.0455, 0.7529], ["O", 0.8576, 0.118, 0.6786], ["Pr", 0.685, 0.5827, 0.7627], ["O", 0.397, 0.6257, 0.843], ["Pr", 0.8751, 0.7724, 0.8875], ["O", 0.3939, 0.5235, 0.8983], ["O", 0.8741, 0.6595, 0.7937], ["O", 0.3108, 0.6265, 0.6253], ["Pr", 0.2965, 0.0257, 0.9286], ["Pr", 0.8274, 0.9328, 0.6476], ["O", 0.5472, 0.1543, 0.766], ["Pr", 0.8888, 0.3325, 0.6501], ["O", 0.3263, 0.0043, 0.881], ["Sc", 0.9714, 0.6986, 0.6437], ["O", 0.28, 0.1678, 0.9609], ["O", 0.6094, 0.0179, 0.7216], ["O", 0.0814, 0.0872, 0.7128], ["O", 0.822, 0.3437, 0.785], ["Pr", 0.1776, 0.0603, 0.8555], ["Pr", 0.7414, 0.3001, 0.7365], ["Pr", 0.0338, 0.3538, 0.7888], ["Pr", 0.2578, 0.3168, 0.9196], ["O", 0.3411, 0.6801, 0.6926], ["O", 0.3555, 0.007, 0.6858], ["O", 0.8881, 0.0984, 0.7883], ["O", 0.5163, 0.655, 0.7507], ["O", 0.0418, 0.5364, 0.9631], ["O", 0.4963, 0.4805, 0.7999], ["Sc", 0.3437, 0.4517, 0.7503], ["Pr", 0.0352, 0.0439, 0.7633], ["O", 0.3998, 0.2148, 0.836], ["O", 0.4576, 0.8183, 0.9082], ["Pr", 0.6652, 0.067, 0.7984], ["O", 0.4613, 0.001, 0.9613], ["O", 0.6244, 0.8347, 0.673], ["O", 0.226, 0.5354, 0.762], ["Pr", 0.6298, 0.0121, 0.9328], ["Sc", 0.6059, 0.4102, 0.9348], ["Pr", 0.1977, 0.0515, 0.6525], ["Pr", 0.9214, 0.3539, 0.9336], ["O", 0.3755, 0.1699, 0.621], ["O", 0.4895, 0.4942, 0.625], ["O", 0.2573, 0.3892, 0.7134], ["O", 0.502, 0.4774, 0.9591], ["Pr", 0.4068, 0.6762, 0.7964], ["O", 0.3404, 0.2833, 0.6695], ["O", 0.9624, 0.316, 0.731], ["Pr", 0.1814, 0.4908, 0.8625], ["O", 0.7057, 0.3477, 0.9601], ["O", 0.1991, 0.2849, 0.8665], ["O", 0.0391, 0.0514, 0.6212], ["O", 0.0988, 0.3923, 0.6723], ["O", 0.0541, 0.6576, 0.6787], ["Pr", 0.2326, 0.6926, 0.9341], ["O", 0.8097, 0.1256, 0.6237], ["O", 0.8126, 0.5379, 0.7286], ["O", 0.973, 0.7349, 0.8487], ["Pr", 0.978, 0.7637, 0.7142], ["O", 0.9993, 0.2129, 0.9113], ["Pr", 0.4901, 0.4623, 0.8505], ["O", 0.0812, 0.9891, 0.9096], ["Pr", 0.874, 0.5028, 0.8291], ["O", 0.4775, 0.9588, 0.6274], ["O", 0.7195, 0.5975, 0.9187], ["O", 0.7084, 0.3308, 0.6198], ["Pr", 0.9455, 0.0352, 0.9404], ["O", 0.7559, 0.9099, 0.9059], ["Pr", 0.569, 0.8257, 0.8635], ["Pr", 0.5492, 0.1843, 0.8701], ["O", 0.7253, 0.1984, 0.9027], ["O", 0.6331, 0.8457, 0.8104], ["Pr", 0.3245, 0.2043, 0.7148], ["O", 0.8319, 0.8208, 0.7421], ["O", 0.6764, 0.4149, 0.8545], ["O", 0.1031, 0.9735, 0.8058], ["O", 0.2091, 0.2742, 0.7723], ["Pr", 0.3347, 0.4961, 0.664], ["Pr", 0.1382, 0.555, 0.7181], ["Pr", 0.5991, 0.0474, 0.6726], ["O", 0.9282, 0.9781, 0.8557], ["Pr", 0.5532, 0.3477, 0.6468], ["O", 0.9953, 0.543, 0.6234], ["Pr", 0.5594, 0.6788, 0.9301], ["Pr", 0.6457, 0.8325, 0.72], ["O", 0.3888, 0.8722, 0.7866], ["Sc", 0.0312, 0.2339, 0.7018], ["O", 0.159, 0.8332, 0.959], ["O", 0.8161, 0.6983, 0.6222], ["O", 0.1218, 0.3036, 0.9597], ["O", 0.65, 0.0617, 0.847]]}, "definitions": "The barrier for holes is the channel's valence edge less the insulator's, and that for electrons is the insulator's conduction edge less the channel's. By our own rule, the glass's valence edge passes over one filled level for every 20 anions, which in oxides usually puts it 0.2 to 0.7 eV under the highest, and with nitrogen can put it further. Its conduction edge passes over up to as many empty levels that are spread over fewer than ten atoms.", "run_times": ["r²SCAN and HSE06 on the channel's crystal in our DFT code (4 atoms): 11 s on 16 vCPUs (Intel Xeon).", "melt, quench and vibrations of the glass with PET-MAD, 6 runs (95 atoms): 1,530 to 3,794 s each on 4 vCPUs (AMD EPYC).", "r²SCAN relaxation of the glass in our DFT code, 6 runs (95 atoms): 206 to 412 s each on 16 vCPUs (AMD EPYC).", "levels of the glass in our DFT code, once with HSE06 and twice with dielectric-dependent PBE0, 6 runs (95 atoms): 290 to 715 s each on 16 vCPUs (AMD EPYC, Intel Xeon).", "melt and quench of the insulator on the channel with PET-MAD, 10 runs (277 atoms): 721 to 3,593 s each on 16 vCPUs (AMD EPYC, Intel Xeon).", "r²SCAN relaxation of the stack in our DFT code, 10 runs (367 atoms): 725 to 1,431 s each on 16 vCPUs (Intel Xeon)."]}